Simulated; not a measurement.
{"formula": "Mg5PtAu6", "space_group": "Immm", "property": "orbital make-up of the electronic states", "method": {"name": "r²SCAN, with Löwdin's projections of the states", "program": "our DFT code", "known_error": "In our tests on 61 crystals, our DFT code and VASP agreed within 0.05 eV on a centre and 1 point on a share nine times in ten, but another choice of orbitals often changes a share by 10 to 60% of itself, and typically moves a centre by 0.1 eV, or by 0.3 for an early metal's d and 0.7 for a metal's p."}, "notes": ["Our DFT code projects the states on free atoms' orbitals, made orthogonal by Löwdin's method, and our own script averages over energy, so counts and shares are approximate.", "A shell's centre is the mean energy of the middle 80% of its filled states, over all its element's atoms, and its marks are the means around their 10% and 90% points. Its count includes its share of the bonds, so a formally empty shell has one too.", "Energies are from the Fermi level, and states are counted down to −12 eV. A shell may have gaps between its marks, so its centre is a mean and needn't be a level. Weight in a distant band can pull a mark far out, and the centre too.", "Densities of states are of both spins, and are converged to about 5%, except beside narrow peaks and in dips. Those at the Fermi level are averaged over about 0.1 eV, so beside a steep edge they take in its tail.", "These states are calculated without spin–orbit coupling, which would split Au 5d and Pt 5d."], "caution": "Some of these results are doubtful; see the notes after them.", "values": {"filled_shells": {"Pt 5d": {"electrons_per_atom": 9.3, "centre_eV": -2.69, "lower_mark_eV": -5.4, "upper_mark_eV": -1.4}, "Au 5d": {"electrons_per_atom": 9.8, "centre_eV": -5.0, "lower_mark_eV": -6.2, "upper_mark_eV": -3.5}}, "states_at_the_fermi_level_per_eV_per_atom": 0.26, "mean_states_per_eV_per_atom_in_ranges_from_the_fermi_level": {"−1.5 to 0 eV": 0.31, "−0.3 to 0 eV": 0.29, "0 to 0.3 eV": 0.26, "0 to 1.5 eV": 0.26}, "shares_at_the_fermi_level_percent": {"Au 5d": 10, "Pt 5d": 9, "the rest": 82}, "states_at_the_fermi_level_per_eV_per_atom_of_its_element": {"Pt 5d": 0.27, "Au 5d": 0.051}}, "structure": {"cell": {"a": 4.367, "b": 7.158, "c": 13.1}, "sites": [["Mg", "2a", 0, 0, 0], ["Mg", "4i", 0, 0, 0.3507], ["Mg", "4j", 0.5, 0, 0.1744], ["Pt", "2d", 0.5, 0, 0.5], ["Au", "4h", 0, 0.2734, 0.5], ["Au", "8l", 0, 0.2401, 0.1686]], "relaxed_in": "r²SCAN", "starting_structure": "a calculated one from the Alexandria database"}, "ground_state": {"method": "r²SCAN", "program": "our DFT code", "energy_above_hull_meV_per_atom": 47, "magnetic_order": "none"}, "notes_on_the_results": {"notes": ["Within 1.5 eV of the Fermi level the density of states, per eV and atom and averaged over about 0.1 eV, is highest (0.43) at −1.45 eV. Within 1.5 eV of the Fermi level it is lowest (0.23) at +1.40 eV.", "The rest of the states lies in shells that aren't named, such as most elements' outer s, or in no orbital, as between the atoms. At the Fermi level it is so large that the named shells are a poor description. Most metals' empty p shells aren't projected on, so their neighbours' counts and shares take in part of that weight."]}, "run_times": {"this_property": ["Our DFT code, r²SCAN single point with density of states (12 atoms, 9×9×9 k-mesh, 16×16×16 k-mesh for the density of states): 55 s on 16 vCPUs (AMD EPYC)."]}}